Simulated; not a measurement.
{"formula": "C8H7EuO9S", "space_group": "P-1", "property": "band gap and magnetic moments under pressure", "method": {"name": "r²SCAN+rVV10, from cells of slightly less and more volume with the shape and atoms relaxed, at 0 K", "program": "dft", "known_error": "In our tests of r²SCAN on nine mostly stiff crystals without moments, the gap's dE/d ln V was on average 1.0 eV from the measured one and its dE/dP 7 meV per GPa, though a soft crystal's error per GPa can be many times that, and those tests say nothing of a magnet's slopes."}, "notes": ["Its molecules, chains or layers are only weakly bound to one another, so the modulus, and any slope per GPa, is rough.", "The remaining notes are on the crystal's structure and ground state.", "r²SCAN puts Eu's filled 4f levels too high, which narrows the gap of a compound of divalent Eu or closes it, and its volume can be 5% too small. It also binds trivalent Eu too weakly, by about 0.6 eV for each Eu atom beyond its usual error, in our test against measurement.", "Beside the open 4f shell of trivalent Ce, Eu or Yb, the gap in r²SCAN+rVV10 usually opens at the 4f levels, and was 4 to 8 times too narrow in our tests on five oxides.", "r²SCAN+rVV10 can choose the wrong magnetic order, or give one to a crystal that really has none."], "caution": "Some of these results are doubtful; see the notes after them.", "values": {"gap_slope_with_pressure_meV_per_GPa": 33.7, "gap_slope_with_log_volume_eV": -0.91, "least_direct_gap_slope_with_log_volume_eV": -0.92, "log_moment_slope_with_log_volume": 0.12, "hydrostatic_bulk_modulus_GPa": 27.1}, "structure": {"cell": {"a": 6.029, "b": 9.377, "c": 10.549, "alpha": 98.93, "beta": 95.7, "gamma": 108.76}, "sites": [["Eu", "2i", 0.1623, 0.1683, 0.3947], ["H", "2i", -0.0136, 0.65, 0.3904], ["H", "2i", 0.1265, 0.4736, 0.3867], ["H", "2i", 0.1658, 0.8646, 0.9778], ["H", "2i", 0.195, 0.8101, 0.4268], ["H", "2i", 0.2043, 0.3227, 0.8548], ["H", "2i", 0.3481, 0.3778, 0.0911], ["H", "2i", 0.3971, 0.521, 0.4053], ["C", "2i", 0.2846, 0.9489, 0.2342], ["C", "2i", 0.3018, 0.8218, 0.0137], ["C", "2i", 0.3414, 0.2812, 0.8916], ["C", "2i", 0.3476, 0.1726, 0.6629], ["C", "2i", 0.3857, 0.8553, 0.1466], ["C", "2i", 0.3959, 0.7366, 0.9298], ["C", "2i", 0.4234, 0.3136, 0.0241], ["C", "2i", 0.4367, 0.1974, 0.8053], ["O", "2i", 0.0717, 0.7369, 0.4607], ["O", "2i", 0.1233, 0.5268, 0.7355], ["O", "2i", 0.148, 0.7928, 0.745], ["O", "2i", 0.1422, 0.0076, 0.1873], ["O", "2i", 0.1747, 0.0548, 0.6059], ["O", "2i", 0.2569, 0.4454, 0.4235], ["O", "2i", 0.3465, 0.9709, 0.3568], ["O", "2i", 0.4371, 0.278, 0.6033], ["O", "2i", 0.4804, 0.7112, 0.6925], ["S", "2i", 0.2787, 0.6881, 0.7624]], "relaxed_in": "r²SCAN+rVV10", "starting_structure": "a measured one from the Crystallography Open Database"}, "ground_state": {"method": "r²SCAN+rVV10", "program": "dft", "energy_above_hull_meV_per_atom": 137, "band_gap_eV": 0.62, "magnetic_order": "ferromagnetic", "kind_of_order_is_decided_in_this_method": false}, "notes_on_the_results": {"notes": ["With 2% less and more volume (steps of 0.02 in ln V), and the shape and atoms relaxed, in the same magnetic order, the pressure changes by +0.55 and −0.53 GPa, which is a bulk modulus of 27.1 GPa. Each 1% of volume changes a by 0.55%, b by 0.43% and c by 0.15%, and the angles too.", "The r²SCAN+rVV10 gap changes by +17 meV when squeezed and by −20 meV when stretched, so dE/d ln V is −0.91 eV and dE/dP is 33.7 meV per GPa.", "The gap stays direct, so the least direct gap has nearly the same slope.", "The integral of the spin density's size, which is 0.24 μB per atom, changes by −0.22% when squeezed and by +0.25% when stretched, so d ln m/d ln V is 0.12. The net moment doesn't change.", "A slope of under 1 eV in the volume is within the method's error, so even its sign is unsure.", "The remaining notes are on the crystal's structure and ground state.", "Its Eu has a moment of about 6 μB, which marks it as trivalent, or nearly so. The real trivalent ion has no moment in its ground state, since its orbital moment, which is left out here, cancels its spin. r²SCAN+rVV10 also puts its one empty majority-spin 4f level at or just above the Fermi level, which closes any real gap or makes it far too narrow.", "The magnetic order is undecided, since the lowest states are too close to rank with confidence.", "The gap depends on the order: in r²SCAN+rVV10 and on the same k-points, another state, with opposed spins and no net moment, has a gap that is 0.06 eV wider."]}, "run_times": {"this_property": ["r²SCAN+rVV10 relaxation in a fixed cell, 11 runs (52 atoms, 72 k-points, spin-polarised): from 62 s (1 step) to 5.9 min (8 steps) on 16 vCPUs, summing to 33 min.", "r²SCAN+rVV10 single point with band energies, 3 runs (52 atoms, 72 k-points, bands at 41 k-points, spin-polarised): 37 s to 2.0 min each on 16 vCPUs, summing to 3.2 min.", "Together these used 9.6 vCPU-hours."]}}